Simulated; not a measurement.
{"series": "surface segregation, as the crystal changes (dopant: P; face: (111); cover: H)", "what_changes": "the crystal", "about": "These values are gathered from the members' own records, and the series may have further members that aren't given here. A pair of members is compared in the methods that have both. The methods disagree on it if two put it in opposite orders, each by more than any stated margin, and it's otherwise too close to tell if one is within that margin. Signs are counted likewise. A percentage is null where the mean size is within the margin. Agreement between methods doesn't show that they're right.", "quantities": [{"quantity": "the segregation energy from a deep layer to the lowest site in the outermost layer of the atoms that it replaces, with any cover left in place, in eV", "methods_and_checks": ["Plane-wave PAW DFT on slabs in the DFT code, with no zero-point terms. The structures were relaxed with r²SCAN+rVV10, and any other method is a single point on those. This sort of step missed our check against measurements. Against 6 measured segregation enthalpies on Si(001) and Ge(001), r²SCAN+rVV10 was off by 0.29 eV on average (53% of their mean size), and too low in 4. On the same structures the error was 0.30 eV (53%) in HSE06-D3(BJ), 0.26 eV (47%) in rev-vdW-DF2, 0.28 eV (51%) in RPBE. Of 9 differences over 0.3 eV between those cases, r²SCAN+rVV10 had the right sign in 8, and was off by 0.39 eV (72%) on average. The references are all one laboratory's, from growth that may not have reached equilibrium, and no compound was checked. RPBE has no dispersion term, so can put a state that dispersion binds, as it does a large adsorbed molecule, far too high. The methods' agreement is therefore also counted without it. "], "members": [{"member": "Ge", "r²SCAN+rVV10": -0.16, "HSE06-D3(BJ)": -0.21, "rev-vdW-DF2": -0.08, "RPBE": -0.07}, {"member": "Si", "r²SCAN+rVV10": 0.17, "HSE06-D3(BJ)": 0.16, "rev-vdW-DF2": 0.18, "RPBE": 0.13}], "agreement": {"margin": 0.03, "all methods but RPBE": {"on_each_member's_sign": {"agree": 2, "disagree": 0}, "on_each_pair's_order": {"agree": 1, "disagree": 0}}, "all methods": {"on_each_member's_sign": {"agree": 2, "disagree": 0}, "on_each_pair's_order": {"agree": 1, "disagree": 0}}, "HSE06-D3(BJ) against r²SCAN+rVV10": {"on_each_member's_sign": {"agree": 2, "disagree": 0}, "on_each_pair's_order": {"agree": 1, "disagree": 0}, "mean_difference": -0.03, "mean_absolute_difference_as_percent_of_the_mean_size": 18.2, "mean_absolute_difference_in_changes_between_members_as_percent_of_their_mean_size": 12.1}, "rev-vdW-DF2 against r²SCAN+rVV10": {"on_each_member's_sign": {"agree": 2, "disagree": 0}, "on_each_pair's_order": {"agree": 1, "disagree": 0}, "mean_difference": 0.045, "mean_absolute_difference_as_percent_of_the_mean_size": 27.3, "mean_absolute_difference_in_changes_between_members_as_percent_of_their_mean_size": 21.2}, "RPBE against r²SCAN+rVV10": {"on_each_member's_sign": {"agree": 2, "disagree": 0}, "on_each_pair's_order": {"agree": 1, "disagree": 0}, "mean_difference": 0.025, "mean_absolute_difference_as_percent_of_the_mean_size": 39.4, "mean_absolute_difference_in_changes_between_members_as_percent_of_their_mean_size": 39.4}}}, {"quantity": "the segregation energy from a deep layer to the lowest site in the second outermost layer of the atoms that it replaces, with any cover left in place, in eV", "methods_and_checks": ["Plane-wave PAW DFT on slabs in the DFT code, with no zero-point terms. The structures were relaxed with r²SCAN+rVV10, and any other method is a single point on those. This sort of step missed our check against measurements. Against 6 measured segregation enthalpies on Si(001) and Ge(001), r²SCAN+rVV10 was off by 0.29 eV on average (53% of their mean size), and too low in 4. On the same structures the error was 0.30 eV (53%) in HSE06-D3(BJ), 0.26 eV (47%) in rev-vdW-DF2, 0.28 eV (51%) in RPBE. Of 9 differences over 0.3 eV between those cases, r²SCAN+rVV10 had the right sign in 8, and was off by 0.39 eV (72%) on average. The references are all one laboratory's, from growth that may not have reached equilibrium, and no compound was checked. RPBE has no dispersion term, so can put a state that dispersion binds, as it does a large adsorbed molecule, far too high. The methods' agreement is therefore also counted without it. "], "members": [{"member": "Ge", "r²SCAN+rVV10": -0.03, "HSE06-D3(BJ)": -0.08, "rev-vdW-DF2": 0.04, "RPBE": 0.09}, {"member": "Si", "r²SCAN+rVV10": -0.02, "HSE06-D3(BJ)": -0.03, "rev-vdW-DF2": -0.02, "RPBE": -0.02}], "agreement": {"margin": 0.03, "all methods but RPBE": {"on_each_member's_sign": {"agree": 0, "disagree": 1, "too_close_to_tell": 1}, "on_each_pair's_order": {"agree": 0, "disagree": 1}}, "all methods": {"on_each_member's_sign": {"agree": 0, "disagree": 1, "too_close_to_tell": 1}, "on_each_pair's_order": {"agree": 0, "disagree": 1}}, "HSE06-D3(BJ) against r²SCAN+rVV10": {"on_each_member's_sign": {"agree": 0, "disagree": 0, "too_close_to_tell": 2}, "on_each_pair's_order": {"agree": 0, "disagree": 0, "too_close_to_tell": 1}, "mean_difference": -0.03, "mean_absolute_difference_as_percent_of_the_mean_size": null, "mean_absolute_difference_in_changes_between_members_as_percent_of_their_mean_size": null}, "rev-vdW-DF2 against r²SCAN+rVV10": {"on_each_member's_sign": {"agree": 0, "disagree": 0, "too_close_to_tell": 2}, "on_each_pair's_order": {"agree": 0, "disagree": 0, "too_close_to_tell": 1}, "mean_difference": 0.035, "mean_absolute_difference_as_percent_of_the_mean_size": null, "mean_absolute_difference_in_changes_between_members_as_percent_of_their_mean_size": null}, "RPBE against r²SCAN+rVV10": {"on_each_member's_sign": {"agree": 0, "disagree": 0, "too_close_to_tell": 2}, "on_each_pair's_order": {"agree": 0, "disagree": 0, "too_close_to_tell": 1}, "mean_difference": 0.06, "mean_absolute_difference_as_percent_of_the_mean_size": null, "mean_absolute_difference_in_changes_between_members_as_percent_of_their_mean_size": null}}}, {"quantity": "the segregation energy from a deep layer to a bare top site, whose covering atom goes to the gas as half a molecule, in eV", "methods_and_checks": ["Plane-wave PAW DFT on slabs in the DFT code, with no zero-point terms. The structures were relaxed with r²SCAN+rVV10, and any other method is a single point on those. This sort of step missed our check against measurements. Against 6 measured segregation enthalpies on Si(001) and Ge(001), r²SCAN+rVV10 was off by 0.29 eV on average (53% of their mean size), and too low in 4. On the same structures the error was 0.30 eV (53%) in HSE06-D3(BJ), 0.26 eV (47%) in rev-vdW-DF2, 0.28 eV (51%) in RPBE. Of 9 differences over 0.3 eV between those cases, r²SCAN+rVV10 had the right sign in 8, and was off by 0.39 eV (72%) on average. The references are all one laboratory's, from growth that may not have reached equilibrium, and no compound was checked. RPBE has no dispersion term, so can put a state that dispersion binds, as it does a large adsorbed molecule, far too high. The methods' agreement is therefore also counted without it. "], "members": [{"member": "Ge", "r²SCAN+rVV10": -0.89, "HSE06-D3(BJ)": -0.96, "rev-vdW-DF2": -0.79, "RPBE": -0.98}, {"member": "Si", "r²SCAN+rVV10": -0.52, "HSE06-D3(BJ)": -0.53, "rev-vdW-DF2": -0.53, "RPBE": -0.73}], "agreement": {"margin": 0.03, "all methods but RPBE": {"on_each_member's_sign": {"agree": 2, "disagree": 0}, "on_each_pair's_order": {"agree": 1, "disagree": 0}}, "all methods": {"on_each_member's_sign": {"agree": 2, "disagree": 0}, "on_each_pair's_order": {"agree": 1, "disagree": 0}}, "HSE06-D3(BJ) against r²SCAN+rVV10": {"on_each_member's_sign": {"agree": 2, "disagree": 0}, "on_each_pair's_order": {"agree": 1, "disagree": 0}, "mean_difference": -0.04, "mean_absolute_difference_as_percent_of_the_mean_size": 5.7, "mean_absolute_difference_in_changes_between_members_as_percent_of_their_mean_size": 16.2}, "rev-vdW-DF2 against r²SCAN+rVV10": {"on_each_member's_sign": {"agree": 2, "disagree": 0}, "on_each_pair's_order": {"agree": 1, "disagree": 0}, "mean_difference": 0.045, "mean_absolute_difference_as_percent_of_the_mean_size": 7.8, "mean_absolute_difference_in_changes_between_members_as_percent_of_their_mean_size": 29.7}, "RPBE against r²SCAN+rVV10": {"on_each_member's_sign": {"agree": 2, "disagree": 0}, "on_each_pair's_order": {"agree": 1, "disagree": 0}, "mean_difference": -0.15, "mean_absolute_difference_as_percent_of_the_mean_size": 21.3, "mean_absolute_difference_in_changes_between_members_as_percent_of_their_mean_size": 32.4}}}]}